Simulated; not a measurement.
{"formula": "Cu4HfS4", "space_group": "I-42m", "property": "Bader charges", "method": {"name": "r²SCAN, with Bader's analysis of the density", "program": "our DFT code", "known_error": "In our tests on over 100 crystals, our DFT code's and VASP's mean charges of an element differed by 0.01 e in the median, and by about 0.3 e at most, in perchlorates, where our DFT code's match a calculation with all the electrons."}, "notes": ["Sites are numbered by element in the order of the structure's list, and are given only where an element's atoms differ by 0.05 e or more.", "A Bader charge is not an oxidation state: in a salt it's usually smaller, and in an alloy it also counts how the atoms share the space.", "Our own script averages the atoms' charges, and gives any maximum of the density on a bond between two like atoms of a non-metal or metalloid to those atoms.", "The values leave out spin–orbit coupling.", "The remaining notes are on the crystal's structure and ground state.", "r²SCAN puts Cu's and Ag's filled d levels too high, so such a compound's gap is typically 0.6 to 1.1 eV too narrow, and can close."], "values": {"mean_charges_e": {"Cu": 0.47, "Hf": 1.9, "S": -0.95}, "charges_of_unlike_sites_e": {"Cu1": 0.42, "Cu2": 0.53}, "mean_basin_volumes_Å3": {"Cu": 14.1, "Hf": 12.8, "S": 23.6}}, "structure": {"cell": {"a": 5.525, "c": 10.73}, "sites": [["Cu", "4c", 0, 0.5, 0], ["Cu", "4e", 0, 0, 0.2596], ["Hf", "2a", 0, 0, 0], ["S", "8i", 0.2501, 0.2501, 0.3724]], "relaxed_in": "r²SCAN", "starting_structure": "a calculated one from the Alexandria database"}, "ground_state": {"method": "r²SCAN", "program": "our DFT code", "energy_above_hull_meV_per_atom": 57, "magnetic_order": "none"}, "run_times": {"this_property": ["Our DFT code, r²SCAN single point with Bader charges (9 atoms, 245 k-points): 21 s on 4 vCPUs (AMD EPYC)."]}}